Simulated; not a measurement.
{"formula": "Sr3Pd3Sn", "space_group": "Cmcm", "property": "relaxed structure and formation energy", "method": {"name": "r²SCAN", "program": "dft", "known_error": "On alloys and other crystals with few anions or none in our tests, it missed measured formation enthalpies by 0.05 eV per atom and volumes by 1.5% on average. Its competing phases and elements may have used any of our builds. Put on one zero, their energies agreed within 0.13 meV per atom in nine of ten, but about one magnetic run in fifty ended in another state."}, "notes": ["A learned potential took the relaxation's first steps, and DFT finished it. No distortion of lower symmetry was looked for, except any that an order of spins or orbitals brings, so the crystal may be unstable against one.", "The values with spin–orbit coupling rest on a further run, with no atom moved. All the others leave it out.", "The hull is built from a list of measured and predicted phases of these elements, in the same method. Most of those were relaxed by a learned potential and then loosely by DFT, which in a few left the potential's cell as it was.", "In our tests the cohesive energies of 22 transition metals missed by 0.4 eV per atom on average, and a compound carries its elements' errors in proportion.", "The states at the Fermi level are averaged over about 0.1 eV.", "A label such as Sr1 counts that element's sites, in the structure's order.", "The formation energy is relative to fcc Sr (ferromagnetic in r²SCAN, unlike the real metal; the moments lower that metal by about 8 meV per Sr atom), fcc Pd (ferromagnetic in r²SCAN, unlike the real metal; the moments lower that metal by about 10 meV per Pd atom) and grey Sn.", "Our list of phases has no other structure of this formula, so none was compared.", "r²SCAN puts grey tin, the reference for Sn, about 0.1 eV per atom too far below white tin, the metal (against the real difference in Mehl et al., arXiv:2010.07168). So a metal's formation energy can be about 0.1 eV too high for each Sn atom, as our fit to measured intermetallics also finds, with a wide scatter. That changes its energy above the hull only where elemental Sn is a competing phase."], "values": {"formation_energy_eV_per_atom": -0.689, "energy_above_hull_meV_per_atom": 47, "cohesive_energy_eV_per_atom": 3.68, "band_gap_eV": 0.0, "states_at_fermi_level_per_eV_per_atom": 0.5, "unenhanced_sommerfeld_coefficient_mJ_per_K2_per_mol_of_atoms": 1.18, "density_g_per_cm3": 6.31, "volume_Å3_per_atom": 26.36, "magnetic_order": "none", "formation_energy_with_spin_orbit_eV_per_atom": -0.685, "band_gap_with_spin_orbit_eV": 0.0, "states_at_fermi_level_with_spin_orbit_per_eV_per_atom": 0.5, "dimensions_of_bonding": 3, "is_polar": false, "nearest_neighbours_Å": {"Pd–Sn": 2.73, "Pd–Pd": 2.75, "Sr–Pd": 3.16}, "neighbours": {"Sr1": "7 Pd (2 at 3.16, 4 at 3.32 and 1 at 3.41 Å), 2 Sn at 3.66 Å and 6 Sr (2 at 3.83 and 4 at 3.96 Å)", "Sr2": "6 Pd (2 at 3.23, 2 at 3.26 and 2 at 3.28 Å), 3 Sn (1 at 3.57 and 2 at 3.62 Å) and 5 Sr (1 at 3.83, 2 at 3.85 and 2 at 3.96 Å)", "Pd1": "2 Pd at 2.75 Å (116° apart) and 7 Sr (2 at 3.16, 4 at 3.23 and 1 at 3.41 Å)", "Pd2": "2 Sn at 2.73 Å, 2 Pd at 2.75 and 3.15 Å and 6 Sr (2 at 3.26, 2 at 3.28 and 2 at 3.32 Å)", "Sn": "4 Pd at 2.73 Å and 8 Sr (2 at 3.57, 4 at 3.62 and 2 at 3.66 Å) [icosahedron]"}, "lowest_mixture_of_other_formulas": [{"formula": "Sr2Pd2Sn", "space_group": "Fdd2", "share_of_atoms": 0.714, "formation_energy_eV_per_atom": -0.787, "structure_is_from": "our own calculations"}, {"formula": "SrPd", "space_group": "Cmcm", "share_of_atoms": 0.286, "formation_energy_eV_per_atom": -0.606, "structure_is_from": "the Materials Project"}], "energy_above_that_mixture_meV_per_atom": 47}, "structure": {"cell": {"a": 4.456, "b": 11.31, "c": 14.643}, "sites": [["Sr", "4c", 0, 0.0054, 0.25], ["Sr", "8f", 0, 0.2862, 0.1035], ["Pd", "4c", 0, 0.7039, 0.25], ["Pd", "8f", 0, 0.4258, 0.5909], ["Sn", "4a", 0, 0, 0]], "relaxed_in": "r²SCAN", "before_relaxation": {"source": "a calculated one from the Alexandria database", "space_group": "Cmcm", "cell": {"a": 4.542, "b": 11.349, "c": 14.596}, "sites": [["Sr", "4c", 0, 0.0051, 0.25], ["Sr", "8f", 0, 0.286, 0.1037], ["Pd", "4c", 0, 0.7069, 0.25], ["Pd", "8f", 0, 0.4261, 0.59], ["Sn", "4a", 0, 0, 0]]}}, "notes_on_the_results": {"notes": ["The relaxed crystal is itself among the listed phases, one from Alexandria.", "No lower state came from starting with parallel or opposed spins."]}, "run_times": {"relaxation_and_ground_state": ["The learned potential PET-MAD, first guess at the structure, which DFT may not use (14 atoms): 10 s on 4 vCPUs (AMD EPYC).", "r²SCAN single point, 2 runs (14 atoms): 24 s (96 k-points, light settings) and 37 s (24 k-points, spin-polarised) on 4 vCPUs (AMD EPYC).", "r²SCAN single point, 9 runs: from 12 s (14 atoms, 96 k-points, spin-polarised, light settings) to 37 s (28 atoms, 48 k-points, spin-polarised, light settings) on 16 vCPUs (AMD EPYC), summing to 3.1 min.", "r²SCAN relaxation (14 atoms, 120 k-points, 5 steps): 17 s on 16 vCPUs (AMD EPYC).", "r²SCAN single point with band energies (14 atoms, 180 k-points, bands at 150 k-points): 33 s on 16 vCPUs (AMD EPYC).", "r²SCAN single point with density of states (14 atoms, 54 k-points, 432-point k-mesh for the density of states): 20 s on 16 vCPUs (AMD EPYC).", "r²SCAN+SOC single point with density of states (14 atoms, 54 k-points, 432-point k-mesh for the density of states): 54 s on 16 vCPUs (AMD EPYC).", "Together these used 88 vCPU-minutes."]}}